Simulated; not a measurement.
{"formula": "Bi2ZnB2O7", "space_group": "Pba2", "property": "an insulator's quasiparticle gap, as photoemission measures it", "method": {"name": "G₀W₀, starting from the crystal as relaxed in r²SCAN", "program": "dft", "settings": {"start": "PBE"}, "as_run": ["G₀W₀ from PBE, by the DFT code, on the structure that r²SCAN relaxed in the DFT code, with the screening's full dependence on frequency and without spin–orbit coupling or phonons. G₀W₀'s gap includes the effect of the self-energy's off-diagonal terms."], "by_quantity": ["band gap, least direct gap: G₀W₀ from PBE"], "in_general": "One step of many-body perturbation theory corrects a starting functional's band edges for screened exchange and correlation. Excitons, phonons and spin–orbit coupling, which usually lower absorption edges, are left out. Started from r²SCAN it averaged 0.1 eV above 24 simple solids' measured gaps, and started from HSE06 0.3, scattering by 0.2. Those tests extrapolated the basis, where this calculation takes the DFT code's correction for it, and their errors needn't hold where compact d or f levels form a band edge. None of these tests had the self-energy's off-diagonal terms. The DFT code calculates the quasiparticle levels. Our own scripts extrapolate them in k-points, apply the DFT code's correction for the incomplete basis and the effect of its off-diagonal terms, interpolate the corrections onto the crystal's denser bands, and for heavy atoms may estimate spin–orbit coupling from its effect in r²SCAN.", "caveats": ["One step of GW depends on its start. From PBE it usually leaves gaps too narrow, most with shallow filled d levels, or where it more than doubles PBE's gap."]}, "caution": "Some of these results are doubtful; see the notes after them.", "structure": {"cell": {"a": 10.832, "b": 11.007, "c": 4.903}, "sites": [["Bi", "4c", 0.0155, 0.1873, 0], ["Bi", "4c", 0.1801, 0.5326, -0.0025], ["Zn", "4c", 0.241, 0.2597, 0.5087], ["B", "4c", 0.0151, 0.6271, 0.4552], ["B", "4c", 0.1158, 0.9801, 0.495], ["O", "2a", 0, 0, 0.6196], ["O", "2b", 0, 0.5, 0.3651], ["O", "4c", 0.0214, 0.6411, 0.751], ["O", "4c", 0.086, 0.298, 0.3315], ["O", "4c", 0.1306, 0.672, 0.3134], ["O", "4c", 0.1346, 0.0233, 0.2399], ["O", "4c", 0.198, 0.9157, 0.6429], ["O", "4c", 0.2, 0.175, 0.8421]], "relaxed_in": "r²SCAN", "starting_structure": "a measured one from the Crystallography Open Database"}, "values": {"band_gap_by_G₀W₀_from_PBE_in_eV": 4.13, "least_direct_gap_by_G₀W₀_from_PBE_in_eV": 4.31, "excess_of_the_least_direct_gap_over_the_band_gap_by_G₀W₀_from_PBE_in_eV": 0.18}, "notes_on_the_results": {"notes": ["G₀W₀ from PBE, by the DFT code, on the structure that r²SCAN relaxed in the DFT code, with the screening's full dependence on frequency and without spin–orbit coupling or phonons. G₀W₀'s gap includes the effect of the self-energy's off-diagonal terms.", "Band gap by G₀W₀: 4.13 eV, indirect, from Γ to the zone-boundary point k = (0, 0, 0.5). The least direct gap is 4.31 eV, at the zone-boundary point k = (0, 0, 0.5). Here k is in the reciprocal axes of the conventional cell.", "In PBE, G₀W₀'s two edge states lie 2.60 eV apart. With bare exact exchange in place of PBE's exchange and correlation they would lie 10.5 eV apart, so screening and the bands' mixing together take back 6.3 eV. The quasiparticles' weights Z are 0.77 at the top and 0.82 at the bottom.", "Convergence: 8 k-points, with the screening and the empty bands cut off at 100 eV, give an unconverged 3.64 eV between the two states that form the edges once the basis is corrected, but before the bands mix. Extrapolating the mesh, from 4 and 8 points, changes that by −0.01 eV. The DFT code's own correction for the incomplete basis, taken from two further runs on that finer mesh, one without it and one with it and with the program's own choice of bands and screening cutoff, changes it by +0.51 eV. The self-energy's off-diagonal terms, which let the bands mix, are from one more run on that mesh, and change the gap by −0.01 eV. The numerical error is about ±0.25 eV, mostly from the basis. That error's share from the basis isn't measured for this crystal, but is taken as 40% of the correction, and at least 0.25 eV. That of the mixing isn't estimated, and is left out.", "Where PBE mixes Zn's filled 3d levels into the valence top, the off-diagonal terms can undo part of that and raise the top, though no second code has checked by how much. The weights Z, the gaps between the same states and any remark on the bands' order are for the states before they mix. The compact d levels of Zn converge very slowly with the basis in GW, so where they form a band edge, the gap rests on the DFT code's correction for that basis, and may be off by a few tenths of an eV. But its accuracy isn't established for Zn, where the error may be larger. Spin–orbit coupling narrows r²SCAN's gap by 0.29 eV.", "The self-energy's off-diagonal terms, which G₀W₀ usually leaves out, are included here. They change its band gap by −0.01 eV, and that figure may be off by an amount that isn't measured for this crystal."], "on_the_method": {"caveats": ["Where PBE mixes Zn's filled 3d levels into the valence top, the off-diagonal terms can undo part of that and raise the top, though no second code has checked by how much. The weights Z, the gaps between the same states and any remark on the bands' order are for the states before they mix. The compact d levels of Zn converge very slowly with the basis in GW, so where they form a band edge, the gap rests on the DFT code's correction for that basis, and may be off by a few tenths of an eV. But its accuracy isn't established for Zn, where the error may be larger.", "The self-energy's off-diagonal terms, which G₀W₀ usually leaves out, are included here. They change its band gap by −0.01 eV, and that figure may be off by an amount that isn't measured for this crystal.", "The numerical error is about ±0.25 eV, mostly from the basis. That error's share from the basis isn't measured for this crystal, but is taken as 40% of the correction, and at least 0.25 eV. That of the mixing isn't estimated, and is left out."], "uncertainty_of_the_calculation": {"band gap": "0.25 eV"}}}, "run_times": {"this_calculation": ["G₀W₀@PBE quasiparticle energies with their ground state, 2 runs (48 atoms, 1,507 bands, 100 eV screening cutoff): 4.6 min (4 k-points) and 19 min (8 k-points) on 16 vCPUs (AMD EPYC).", "G₀W₀@PBE quasiparticle energies without the basis correction, with their ground state (48 atoms, 8 k-points, 1,507 bands, 100 eV screening cutoff): 3.6 min on 16 vCPUs (Intel Xeon).", "G₀W₀@PBE quasiparticle energies with the basis correction, with their ground state (48 atoms, 8 k-points, 937 bands, 101 eV screening cutoff): 2.1 min on 16 vCPUs (Intel Xeon).", "G₀W₀@PBE quasiparticle energies with the basis correction and off-diagonal terms, with their ground state (48 atoms, 8 k-points, 937 bands, 101 eV screening cutoff): 4.5 min on 16 vCPUs (Intel Xeon).", "r²SCAN single point with band energies, 2 runs (48 atoms, 16 k-points): 19 s (bands at 2 k-points) and 29 s (bands at 3 k-points) on 4 vCPUs (AMD EPYC).", "r²SCAN+SOC single point with band energies (48 atoms, 16 k-points, with a search for the band edges over many further k-points): 85 s on 16 vCPUs (AMD EPYC).", "Together these used 9.6 vCPU-hours."]}}